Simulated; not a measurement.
{"formula": "NaBa3NbO6", "space_group": "R-3c", "property": "lattice thermal conductivity", "of": {"temperature_K": 600}, "method": {"name": "the phonons' Boltzmann equation with three-phonon, four-phonon and isotope scattering, and wave-like tunnelling between branches, on forces from r²SCAN", "program": "The DFT code, phono3py 4.13 and FourPhonon 1.3, with our own scripts for the force constants", "known_error": "In our test of r²SCAN near 300 K on 7 crystals with such strongly damped phonons, it was typically a factor of 1.4 from the measured value, and mostly too low."}, "notes": ["The crystal is taken as perfectly ordered, and any mixing of its elements on one kind of site, as in a solid solution, would usually lower the conductivity, and greatly if their masses differ widely.", "The conductivity is a mean over directions, for the perfect lattice as it is at 0 K, whether or not that survives to this temperature.", "The force constants were fitted to the forces in 64 randomly displaced supercells, with Born charges found by perturbation theory with r²SCAN.", "The strongest bonds set the cubic forces' share, which says little of a loosely held atom.", "The carriers' medians are weighted by the heat that each mode carries, and that of the free path needn't be the product of the other two. These medians follow whichever modes still carry the heat, so more scattering can raise them.", "Branches are counted from the lowest at each wavevector.", "The phonons' mesh has 375 wavevectors, and a listed mode's share of the heat is that of all its equivalent wavevectors together. The modes nearest Γ also stand for the longer waves that the mesh misses, so their shares, and those of the lowest frequencies, depend on the mesh.", "Tunnelling between branches is in the conductivity, and is left out of the shares of the heat and of the medians.", "Wavevectors q are in the reciprocal axes of the conventional cell.", "The remaining notes are on the crystal's structure and ground state.", "In a wide-gap oxide of Ti, V, Nb, Ta, Mo or W, the gap in r²SCAN is typically 0 to 15% below the measured edge of absorption, by our tests."], "caution": "Some of these results are doubtful; see the notes after them.", "values": {"conductivity_W_per_m_K": 1.7, "conductivity_by_axis_W_per_m_K": {"a": 1.6, "b": 1.6, "c": 1.9}, "isotopically_pure_conductivity_W_per_m_K": 1.7, "conductivity_in_100_nm_grains_W_per_m_K": 1.5, "conductivity_by_axis_within_one_100_nm_grain_W_per_m_K": {"a": 1.4, "b": 1.4, "c": 1.6}, "frequency_below_which_heat_is_carried_in_100_nm_grains_cm-1": {"50%": 50, "90%": 192}, "percent_of_heat_by_the_lowest_three_branches_in_100_nm_grains": 69, "lattice_thermal_diffusivity_mm2_per_s": 0.73, "isochoric_heat_capacity_MJ_per_m3_K": 2.39, "heat_carriers": {"median_free_path_nm": 18, "median_speed_km_per_s": 2.5, "median_lifetime_ps": 7.0, "percent_of_heat_capacity_that_carries_half_the_heat": 0.53}, "frequency_below_which_heat_is_carried_cm-1": {"50%": 45, "90%": 153}, "percent_of_heat_by_frequency_cm-1": {"0 to 50": 59, "50 to 100": 23, "100 to 150": 8, "150 to 200": 3, "200 to 250": 1, "250 to 300": 1, "300 to 350": 1, "350 to 400": 1, "over 400": 4}, "percent_of_heat_by_branch": {"1": 21, "2": 28, "3": 26, "4": 1, "5": 1, "6": 1, "7 to 66": 22}, "modes_that_carry_the_most_heat": [{"branch": 3, "at": "q = (1/5, 0, 0)", "equivalent_wavevectors": 6, "frequency_cm-1": 39, "speed_km_per_s": 5.1, "lifetime_ps": 10, "percent_of_heat": 7.5}, {"branch": 3, "at": "q = (0, 0, 1/5)", "equivalent_wavevectors": 2, "frequency_cm-1": 29, "speed_km_per_s": 4.9, "lifetime_ps": 31, "percent_of_heat": 5.2}, {"branch": 2, "at": "q = (1/5, 0, 0)", "equivalent_wavevectors": 6, "frequency_cm-1": 20, "speed_km_per_s": 2.7, "lifetime_ps": 21, "percent_of_heat": 4.4}, {"branch": 3, "at": "q = (1/5, 0, 1/5)", "equivalent_wavevectors": 6, "frequency_cm-1": 45, "speed_km_per_s": 4.5, "lifetime_ps": 9.0, "percent_of_heat": 4.1}, {"branch": 2, "at": "q = (1/5, 0, 1/5)", "equivalent_wavevectors": 6, "frequency_cm-1": 28, "speed_km_per_s": 2.9, "lifetime_ps": 20, "percent_of_heat": 3.8}, {"branch": 2, "at": "q = (0, 1/5, 1/5)", "equivalent_wavevectors": 6, "frequency_cm-1": 27, "speed_km_per_s": 2.8, "lifetime_ps": 21, "percent_of_heat": 3.7}, {"branch": 3, "at": "q = (0, 1/5, 1/5)", "equivalent_wavevectors": 6, "frequency_cm-1": 47, "speed_km_per_s": 4.7, "lifetime_ps": 7.3, "percent_of_heat": 3.5}, {"branch": 1, "at": "q = (1/5, 0, 0)", "equivalent_wavevectors": 6, "frequency_cm-1": 19, "speed_km_per_s": 2.5, "lifetime_ps": 13, "percent_of_heat": 2.3}], "heat_capacity_weighted_anharmonic_linewidth_percent_of_frequency": 7.0, "cubic_forces_at_classical_thermal_displacements_percent_of_harmonic": 25, "four_phonon_percent_of_heat_carrying_phonons_scattering": 12, "tunnelling_percent_of_conductivity": 26}, "structure": {"cell": {"a": 10.29, "c": 11.934}, "sites": [["Na", "6a", 0, 0, 0.25], ["Ba", "18e", 0.3525, 0, 0.25], ["Nb", "6b", 0, 0, 0], ["O", "36f", 0.0204, 0.1688, 0.4019]], "relaxed_in": "r²SCAN", "starting_structure": "a calculated one from the Materials Project"}, "ground_state": {"method": "r²SCAN", "program": "dft", "energy_above_hull_meV_per_atom": 0, "magnetic_order": "none"}, "notes_on_the_results": {"notes": ["The conductivity would be 11% higher without four-phonon scattering, and unchanged in the relaxation-time approximation.", "Our own correction for the longest sound waves, which phono3py's mesh samples poorly, gives 12% of the conductivity.", "The grains' walls are taken to scatter every phonon. The conductivity in grains includes 0.44 W/(m K) of tunnelling, which was calculated again with the walls' scattering added to the modes' widths. The values by axis within one grain include tunnelling.", "Tunnelling isn't calculated again for the mean values without four-phonon scattering and with one isotope of each element, but is held at 0.44 W/(m K).", "By the fitted force constants, the lowest optical mode at Γ is 75 cm⁻¹, moving the atoms mostly perpendicular to c, with 95% of its kinetic energy on Ba; and the lowest mode of the waves that double the cell, at q = (1/2, 0, 1/2), is 59 cm⁻¹, with 81% of its kinetic energy on Ba. A mode can be low because its atoms are heavy, so these shares needn't show which atom is held most loosely.", "At 600 K its phonons are strongly damped. Heat then also shifts their frequencies, which is left out, and can change the value by a third or more.", "A separate calculation of its harmonic spectrum, by frozen waves, found no imaginary mode at its own wavevectors."]}, "run_times": {"this_property": ["Drawing of randomly displaced supercells: 2 s on 4 vCPUs (AMD EPYC).", "r²SCAN single point, 68 runs: from 8 s (66 atoms, 4 k-points) to 42 s (110 atoms, 2×2×2 k-mesh) on 16 vCPUs (AMD EPYC), summing to 18 min.", "r²SCAN DFPT permittivity and Born charges with their ground state (22 atoms, 32 k-points, further k-points of its own for the field's response): 15 s on 16 vCPUs (AMD EPYC).", "phono3py and FourPhonon, phonon Boltzmann transport with three-phonon scattering and randomly sampled four-phonon processes, after a fit of force constants to given forces (22 atoms, 375 three-phonon q-points): 5.2 min on 16 vCPUs (Intel Xeon).", "Together these used 6.2 vCPU-hours."]}}